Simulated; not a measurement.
{"fragment": "AlH2(N(CH3)2)", "formula": "AlC2H8N", "face": "RuAl(110)", "about": "Part of a network of reactions for the thermal atomic layer deposition of RuAl on itself. The slab was cut from the crystal at rev-vdW-DF2's lattice (a = 2.993 Å), and is 6.3 Å thick, with its lowest 50% of atoms held and Al and Ru outermost. In rev-vdW-DF2 its surface energy is 42% above that of the lowest face that was tried, (100), at chemical potentials midway between those of the film's equilibria with its two neighbouring solids. In rev-vdW-DF2's tests of this slab with Cl, CO and an adatom, a finer k-mesh than the energies' moved an energy of adsorption by up to 0.007 eV (0.4%), a wider cell (where the site was the same) by 0.01 eV (0.6%), and more held layers by 0.05 eV (2.7%), where the percentages are of those energies' mean size. The clean slab has no moment in rev-vdW-DF2, but r²SCAN+rVV10 has a magnetic state that is 1 meV an atom lower, which isn't used.", "method": "Plane-wave PAW DFT. rev-vdW-DF2 made the structures and vibrations, from starts that learned potentials proposed, and r²SCAN+rVV10, optB88-vdW and RPBE are single points on those structures. optB88-vdW is close kin to rev-vdW-DF2, so their agreement shows little, and RPBE has no dispersion, so it binds large fragments too weakly. A star marks what is adsorbed. Each fragment is alone in its cell on a clean face, where a film that grows is crowded and rough. Energies are electronic, with no zero-point energy unless they say so. The slab is Al32Ru32, with its lowest 32 atoms held, in a cell of 1.01 nm² by 25 Å, with a dipole correction. Its k-mesh is 2×2 shifted for structures and 3×3 for energies, which are extrapolated from a Gaussian smearing of 0.2 eV. Each energy had a search for lower electronic states. rev-vdW-DF2's also tested for a magnet, and the other methods have spin only where it found one. Free molecules and solids were relaxed in rev-vdW-DF2 too, in cells and meshes of their own, and each method has one cutoff for them and the slab. Atoms count as bonded within 1.22 times the sum of their covalent radii plus 0.1 Å, and hollows of different stacking aren't told apart. Wavenumbers are with the slab held still, so by the reduced mass the stretch of a bond to one of its atoms is too low, by up to about half where that atom is much the lighter.", "search": "The learned potential PET-MAD relaxed 112 starts, which were made by docking it at random sites. It then tried 64 changes to the lowest. Another learned potential relaxed 144 more starts. DFT relaxed 5 of the proposed structures.", "known_errors": ["Against 9 binding energies of H, O and small molecules on Ru, Rh and Ir, derived from measurements, the mean absolute error was 0.33 eV (29% of the mean size) in rev-vdW-DF2, 0.49 (43%) in r²SCAN+rVV10, 0.33 (29%) in optB88-vdW and 0.29 (25%) in RPBE. In rev-vdW-DF2, all of them were too strong. RPBE's error is mostly that of NH₃ and two alkanes, which it binds too weakly or not at all. In rev-vdW-DF2, 7 differences between them of over 0.2 eV (0.61 on average) were 25% off, and 100% had the right sign. So rev-vdW-DF2 missed our pass mark (0.2 eV and 25%, with differences under 50% off and 85% right in sign). Trends between faces are barely tested. No measured case had a halogen, a precursor or a large ligand, or was on Mo or a compound.", "In all 26 whole reactions that were checked against tabulated enthalpies (of metal halides, carbonyls and RuO₄), all four methods put the way from the gaseous precursor to the film too far uphill, by a mean 1.6 to 1.9 eV a molecule (47% to 57% of the mean size). Their spread doesn't show this error, and how it's shared among the steps is unknown.", "A random 75 early fragments were searched again, about three times as hard and from another seed. In rev-vdW-DF2 that found a state over 0.1 eV lower (3% of a mean formation energy) in 6 of them, by at most 0.8 eV. The larger ones among them had had about 50 to 65 starts on PET-MAD, where later ones have 112."], "first_starts_that_became_something_else_on_PET-MAD": {"AlH(N(CH3)2)* + H*": 31, "Al(N(CH3)2)* + 2 H*": 3}, "adsorption_energy_eV": {"reaction": "AlH2(N(CH3)2)(g) → AlH2(N(CH3)2)*", "rev-vdW-DF2": -3.82, "r²SCAN+rVV10": -4.32, "optB88-vdW": -3.67, "RPBE": -3.16, "range": "1.16 eV, 31% of their mean size (0.65 eV without RPBE)", "signs": "agree"}, "formation_energy_eV": {"reaction": "Al(solid) + 2 CH4(g) + NH3(g) → AlH2(N(CH3)2)* + 1.5 H2(g)", "rev-vdW-DF2": -1.45, "r²SCAN+rVV10": -1.57, "optB88-vdW": -1.51, "RPBE": -0.39, "range": "1.18 eV, 96% of their mean size (0.12 eV without RPBE)", "signs": "agree"}, "desorption": {"about": "Whole, by detailed balance with an ideal gas, assuming that every collision sticks with no barrier, on 15 sites a nm². It may react sooner. The adsorbate's atoms vibrate harmonically on a rigid slab, with imaginary modes and those under 50 cm⁻¹ raised to that, which understates the entropy of what is loosely bound.", "°C": [200, 300, 400], "rev-vdW-DF2_zero_point_change_on_adsorbing_eV": 0.01, "free_energy_of_adsorption_at_10_Pa_eV": {"rev-vdW-DF2": [-2.59, -2.34, -2.1], "r²SCAN+rVV10": [-3.09, -2.84, -2.6], "optB88-vdW": [-2.43, -2.19, -1.95], "RPBE": [-1.93, -1.68, -1.44]}, "log10_rate_constant_per_s": {"rev-vdW-DF2": [-23.6, -16.7, -11.8], "r²SCAN+rVV10": [-28.9, -21.0, -15.6], "optB88-vdW": [-22.0, -15.3, -10.7], "RPBE": [-16.5, -10.8, -6.9], "range": [12.4, 10.2, 8.7], "range_without_RPBE": [6.9, 5.7, 4.9]}}, "in_rev-vdW-DF2": {"bonded": "Al to 2 Al and 2 Ru; H to 1 Ru (×2)", "bonds_to_the_slab_Å": {"Al1–Ru(s)": [2.46, 2.46], "Al1–Al(s)": [2.91, 2.91], "H11–Ru(s)": [1.67], "H12–Ru(s)": [1.67]}, "own_bonds_Å": {"Al1–N6": 1.79, "C2–N6": 1.45, "N6–C7": 1.45, "Al1–H11": 1.98, "Al1–H12": 1.98}, "bader_charge_e": 0.58, "bader_charges_e": {"Al1": 2.01, "C2": 0.35, "N6": -1.42, "C7": 0.35}, "work_function_eV": {"clean": 4.91, "with_it": 4.55}, "d_band_centre_of_the_bonded_atoms_when_clean_eV": -0.83, "largest_move_of_a_slab_atom_Å": 0.14, "wavenumbers_cm-1": "25 52 71 136 178 183 197 230 236 239 291 301 393 623 631 660 981 1054 1077 1124 1153 1260 1397 1421 1423 1431 1449 1468 1774 1776 2865 2872 2894 2905 2993 2994", "poses_and_their_eV_above_it_on_the_structures_mesh": [["Al to 2 Al and 2 Ru; H to 1 Ru (×2)", 0.0], ["Al to 1 Al and 2 Ru; H to 1 Ru (×2)", 0.13], ["Al to 1 Al and 2 Ru; N to 1 Ru; H to 1 Ru", 0.69]], "structure_Å": "Al1 0.00 0.00 1.98; C2 0.68 1.00 4.58; H3 1.43 0.52 5.24; H4 1.20 1.73 3.95; H5 -0.03 1.55 5.22; N6 -0.01 0.01 3.77; C7 -0.72 -0.97 4.58; H8 -1.23 -1.71 3.94; H9 -1.47 -0.49 5.22; H10 -0.02 -1.52 5.24; H11 1.14 1.60 1.71; H12 -1.13 -1.60 1.71; Al(s) -1.71 1.21 -0.03; Al(s) 1.72 -1.22 -0.03; Ru(s) -0.90 -1.28 0.09; Ru(s) 0.91 1.28 0.09"}, "run_times": ["a search for a fragment's poses with the learned potential PET-MAD (76 atoms): 636 s on 16 vCPUs (Intel Xeon).", "relaxations with a learned potential, and not DFT (76 atoms): 10 s on one shared H100.", "rev-vdW-DF2 relaxation of a slab, 6 runs (64 to 76 atoms): 22 to 378 s each on 16 vCPUs (AMD EPYC, Intel Xeon).", "rev-vdW-DF2 single point on a slab, with a search for lower electronic states, 3 runs (64 to 76 atoms): 15 to 615 s each on 16 vCPUs (AMD EPYC, Intel Xeon).", "r²SCAN+rVV10 single point on a slab, with a search for lower electronic states, 2 runs (64 to 76 atoms): 151 to 202 s each on 16 vCPUs (Intel Xeon).", "optB88-vdW single point on a slab, with a search for lower electronic states, 2 runs (64 to 76 atoms): 29 to 35 s each on 16 vCPUs (AMD EPYC).", "RPBE single point on a slab, with a search for lower electronic states, 2 runs (64 to 76 atoms): 24 to 31 s each on 16 vCPUs (AMD EPYC).", "rev-vdW-DF2 force constants of an adsorbate by finite differences in the DFT code, 2 runs (76 atoms): 459 to 508 s each on 16 vCPUs (Intel Xeon)."]}